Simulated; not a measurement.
{"formula": "SrCaCdBi2", "space_group": "Cmc2_1", "property": "Bader charges", "method": {"name": "r²SCAN+rVV10, with Bader's analysis of the density", "program": "our DFT code", "known_error": "In our tests on over 100 crystals, our DFT code's and VASP's mean charges of an element differed by 0.01 e in the median, and by about 0.3 e at most, in perchlorates, where our DFT code's match a calculation with all the electrons."}, "notes": ["Sites are numbered by element in the order of the structure's list, and are given only where an element's atoms differ by 0.05 e or more.", "A Bader charge is not an oxidation state: in a salt it's usually smaller, and in an alloy it also counts how the atoms share the space.", "Our own script averages the atoms' charges, and gives any maximum of the density on a bond between two like atoms of a non-metal or metalloid to those atoms.", "The values leave out spin–orbit coupling.", "The remaining notes are on the crystal's structure and ground state.", "Without spin–orbit coupling, the gap in r²SCAN+rVV10 of a compound of Pb, Bi or Po can be far wider than the real one, as it is in PbTe and Bi₂Te₃.", "With spin–orbit coupling a gap in r²SCAN+rVV10 is usually too narrow, so it needn't be nearer the real one than the gap without."], "structure": {"cell": {"a": 4.774, "b": 17.41, "c": 8.046}, "sites": [["Sr", "4a", 0, 0.0296, 0], ["Ca", "4a", 0, 0.2034, 0.353], ["Cd", "4a", 0, 0.4067, 0.1635], ["Bi", "4a", 0, 0.1819, 0.751], ["Bi", "4a", 0, 0.4262, 0.7863]], "relaxed_in": "r²SCAN+rVV10", "starting_structure": "a calculated one from the Open Quantum Materials Database"}, "values": {"mean_charges_e": {"Sr": 1.37, "Ca": 1.41, "Cd": 0.03, "Bi": -1.41}, "charges_of_unlike_sites_e": {"Bi1": -1.38, "Bi2": -1.44}, "mean_basin_volumes_Å3": {"Sr": 21.1, "Ca": 17.2, "Cd": 26.5, "Bi": 51.2}}, "ground_state": {"method": "r²SCAN+rVV10", "program": "our DFT code", "energy_above_hull_meV_per_atom": 24, "magnetic_order": "none"}, "run_times": {"this_property": ["Our DFT code, r²SCAN+rVV10 single point with Bader charges (10 atoms, 144 k-points): 67 s on 4 vCPUs (Intel Xeon)."]}}